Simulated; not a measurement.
{"formula": "TlCaO2Cl", "space_group": "P2_1/m", "property": "effective masses", "method": {"name": "r²SCAN without spin–orbit coupling or phonons, as the bare bands' conductivity masses, averaged over each edge's carriers at 300 K", "program": "The DFT code and BoltzTraP2 26.3.1", "known_error": "We have no test on bands as narrow as its holes', whose masses depend strongly on the functional, and whose real carriers often hop as small polarons, while in our tests the electrons' masses of 12 semiconductors were 8% off HSE06's."}, "notes": ["A carrier's mass is the harmonic mean over directions.", "The distance to the next band is the least at one k-point, among the states within 0.1 eV of the edge.", "Coordinates of k are in the reciprocal axes of the conventional cell.", "The remaining notes are on the crystal's structure and ground state.", "The gap in r²SCAN is typically 20 to 30% too narrow, by our tests."], "structure": {"cell": {"a": 6.392, "b": 4.107, "c": 8.106, "beta": 93.32}, "sites": [["Tl", "2e", 0.0746, 0.25, 0.1482], ["Ca", "2e", 0.2062, 0.25, 0.6074], ["Cl", "2e", 0.4704, 0.25, 0.3103], ["O", "2e", 0.1031, 0.25, 0.8947], ["O", "2e", 0.9718, 0.25, 0.3813]], "relaxed_in": "r²SCAN", "starting_structure": "a calculated one from the Alexandria database"}, "values": {"electron_mass_mₑ": 0.66, "electron_masses_by_direction_mₑ": {"at 14° from the normal to the ab plane": 0.55, "along b": 0.72, "at 14° from a": 0.75}, "electron_density_of_states_mass_mₑ": 0.64, "effective_density_of_conduction_states_at_300_K_per_cm3": 1.3e+19, "conduction_bottom_at": "Γ", "distance_to_the_next_conduction_band_eV": 1.38, "hole_mass_mₑ": 4.4, "hole_masses_by_direction_mₑ": {"along b": 2.7, "along c": 3.7, "normal to the bc plane": 30}, "hole_density_of_states_mass_mₑ": 8.7, "effective_density_of_valence_states_at_300_K_per_cm3": 6.4e+20, "valence_top_at": "near k = (0, 0.44, 0)", "distance_to_the_next_valence_band_eV": 0.0}, "ground_state": {"method": "r²SCAN", "program": "dft", "energy_above_hull_meV_per_atom": 55, "magnetic_order": "none"}, "run_times": {"this_property": ["r²SCAN single point with band energies, 2 runs (10 atoms, 48 k-points): 7 s (bands at 1 k-point) and 17 s (bands at 74 k-points) on 4 vCPUs (Intel Xeon).", "r²SCAN single point with band energies, 4 runs (10 atoms, 48 k-points): from 10 s (bands at 302 k-points) to 19 s (bands at 320 k-points) on 16 vCPUs, summing to 49 s.", "BoltzTraP2, band interpolation and Boltzmann transport (10 atoms, 5 bands, 592 irreducible k-points): 7 s on 4 vCPUs (AMD EPYC).", "Together these used 15 vCPU-minutes."]}}